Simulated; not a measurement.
{"formula": "C12H16N2OS", "space_group": "P-1", "property": "spin–orbit splittings at the band edges", "method": {"name": "r²SCAN with spin–orbit coupling", "program": "dft", "known_error": "In our tests on 11 semiconductors with no atom heavier than tellurium, r²SCAN's split-off energies were typically 5% under the measured ones (in Carrier and Wei, arXiv:cond-mat/0403409), while its gaps are usually too narrow, and its spin splittings have had only one test against measurement (Sakano et al., arXiv:1205.3005)."}, "notes": ["The bands, and so the gap, were made self-consistent with spin–orbit coupling, with no atom moved.", "The crystal has an inversion, which with time reversal keeps every level twofold, so no band's spins are split.", "Coordinates of k are in the reciprocal axes of the conventional cell.", "The remaining notes are on the crystal's structure and ground state.", "In a crystal of molecules, the gap in r²SCAN+rVV10 was typically 35 to 45% narrower than by G₀W₀ in our tests."], "values": {"r²SCAN_gap_without_the_coupling_eV": 3.31, "r²SCAN_gap_with_the_coupling_eV": 3.31, "valence_top_at": "zone-boundary point k = (0, 0.5, 0)", "conduction_bottom_at": "zone-boundary point k = (0, 0, 0.5)", "valence_spin_splitting_meV": 0, "valence_spin_splitting_coefficient_α_eV_Å": 0, "conduction_spin_splitting_meV": 0, "conduction_spin_splitting_coefficient_α_eV_Å": 0}, "structure": {"cell": {"a": 7.596, "b": 8.307, "c": 10.078, "alpha": 103.11, "beta": 89.8, "gamma": 109.31}, "sites": [["C", "2i", 0.0381, 0.3232, 0.3514], ["C", "2i", 0.1633, 0.9908, 0.7044], ["C", "2i", 0.2086, 0.446, 0.4424], ["C", "2i", 0.2184, 0.2069, 0.0477], ["C", "2i", 0.2431, 0.7574, 0.1022], ["C", "2i", 0.2579, 0.6385, 0.9849], ["C", "2i", 0.2833, 0.6236, 0.4079], ["C", "2i", 0.3876, 0.014, 0.302], ["C", "2i", 0.402, 0.8892, 0.173], ["C", "2i", 0.4058, 0.2184, 0.9959], ["C", "2i", 0.4242, 0.1016, 0.8773], ["C", "2i", 0.432, 0.6513, 0.9361], ["H", "2i", 0.0505, 0.1311, 0.4445], ["H", "2i", 0.1082, 0.7462, 0.1431], ["H", "2i", 0.1174, 0.1947, 0.966], ["H", "2i", 0.1341, 0.5361, 0.9305], ["H", "2i", 0.1611, 0.0921, 0.0908], ["H", "2i", 0.1702, 0.4585, 0.5484], ["H", "2i", 0.1751, 0.6836, 0.41], ["H", "2i", 0.2243, 0.8414, 0.8158], ["H", "2i", 0.2287, 0.3247, 0.1259], ["H", "2i", 0.2433, 0.9808, 0.3296], ["H", "2i", 0.3146, 0.3819, 0.435], ["H", "2i", 0.3338, 0.6125, 0.306], ["H", "2i", 0.3998, 0.7117, 0.4803], ["H", "2i", 0.4428, 0.5559, 0.8457], ["H", "2i", 0.4368, 0.1498, 0.2913], ["H", "2i", 0.4737, 0.0088, 0.3866], ["O", "2i", 0.0449, 0.6302, 0.7283], ["N", "2i", 0.0168, 0.847, 0.6342], ["N", "2i", 0.2611, 0.9671, 0.8035], ["S", "2i", 0.2047, 0.184, 0.6627]], "relaxed_in": "r²SCAN+rVV10", "starting_structure": "a measured one from the Crystallography Open Database"}, "ground_state": {"method": "r²SCAN+rVV10", "program": "dft", "energy_above_hull_meV_per_atom": 125, "magnetic_order": "none"}, "notes_on_the_results": {"notes": ["Without the coupling, neither edge is a threefold level that lies clear of the other bands, so no split-off energy is given."]}, "run_times": {"this_property": ["r²SCAN single point, 2 runs (64 atoms): 7 s (18 k-points) and 14 s (75 k-points) on 16 vCPUs (AMD EPYC).", "r²SCAN single point with band energies, 2 runs (64 atoms, 18 k-points): 18 s (bands at 29 k-points) and 34 s (bands at 95 k-points) on 16 vCPUs (Intel Xeon).", "r²SCAN+SOC single point with band energies (64 atoms, 18 k-points, with a search for the band edges over many further k-points): 31 s on 16 vCPUs (Intel Xeon).", "Together these used 28 vCPU-minutes."]}}